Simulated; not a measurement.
{"formula": "Si(PO4)(OH)", "space_group": "C2/c", "property": "dielectric response", "method": {"name": "r²SCAN perturbation theory, at 0 K", "program": "dft", "known_error": "In our tests against measurements, in r²SCAN, electronic permittivities of main-group and closed-shell compounds were typically 4% too high (65 crystals), but no tested crystal was molecular or hydrogen-bonded."}, "notes": ["Harmonic stretches of bonds to H lie several per cent above the real ones.", "The indices and the reflectance, at normal incidence, hold well below the gap and above the vibrations, and the polarisability is by Clausius and Mossotti's relation. A single permittivity is a mean over directions, and the single index and the reflectance follow from the mean electronic permittivity. The principal indices are listed lowest first, and the birefringence is their spread.", "Tensors have x along a and y in the plane of a and b, and a Born tensor is that of the atom at its site's listed position, with a row for each direction of the field. An element's sites are numbered in the structure's order.", "The listed frequencies are harmonic, at Γ and transverse, with each degenerate set given once. Stability away from Γ wasn't calculated.", "The remaining notes are on the crystal's structure and ground state.", "The gap in r²SCAN is typically 20 to 30% too narrow, by our tests."], "caution": "Some of these results are doubtful; see the notes after them.", "values": {"static_permittivity": null, "electronic_permittivity": 2.78, "ionic_permittivity": null, "refractive_index": 1.67, "principal_refractive_indices": [1.651, 1.667, 1.684], "birefringence": 0.034, "reflectance_below_the_gap": 0.063, "electronic_polarisability_Å3_per_formula_unit": 6.28, "static_permittivity_tensor": null, "electronic_permittivity_tensor": [[2.76, 0, -0.03], [0, 2.84, 0], [-0.03, 0, 2.75]], "born_charges_e": [{"site": "H", "mean": 0.61, "tensor": [[0.5, 0, 0.02], [0, 0.82, 0], [0.03, 0, 0.5]]}, {"site": "Si", "mean": 4.17, "tensor": [[4.32, 0.31, -0.12], [0.58, 4.02, -0.24], [-0.11, 0.44, 4.17]]}, {"site": "P", "mean": 3.73, "tensor": [[3.63, 0, -0.17], [0, 3.94, 0], [-0.18, 0, 3.62]]}, {"site": "O1", "mean": -1.54, "tensor": [[-1.39, 0, -0.49], [0, -1.36, 0], [-0.47, 0, -1.86]]}, {"site": "O2", "mean": -1.75, "tensor": [[-2.23, -0.5, 0.68], [-0.46, -1.55, 0.24], [0.68, 0.2, -1.47]]}, {"site": "O3", "mean": -1.74, "tensor": [[-1.3, -0.4, -0.3], [-0.42, -2.16, -0.64], [-0.31, -0.75, -1.75]]}], "infrared_active_frequencies_cm-1": [92, 234, 248, 331, 355, 360, 415, 425, 442, 454, 494, 559, 622, 622, 650, 682, 721, 729, 1073, 1102, 1116, 1120, 1295, 3630], "permittivity_that_each_adds": null, "other_optical_frequencies_cm-1": [103, 161, 207, 243, 283, 356, 423, 427, 454, 462, 559, 581, 597, 650, 669, 1036, 1070, 1116, 1164, 1280, 3625], "highest_polar_longitudinal_frequency_cm-1": 3656}, "structure": {"cell": {"a": 6.854, "b": 6.91, "c": 6.86, "beta": 119.65}, "sites": [["H", "4e", 0, 0.5248, 0.25], ["Si", "4c", 0.25, 0.25, 0], ["P", "4e", 0, 0.12, 0.25], ["O", "4e", 0, 0.6655, 0.25], ["O", "8f", 0.1022, 0.2566, 0.1504], ["O", "8f", 0.1793, 0.0089, 0.9317]], "relaxed_in": "r²SCAN", "starting_structure": "a calculated one from the Materials Project"}, "ground_state": {"method": "r²SCAN", "program": "dft", "energy_above_hull_meV_per_atom": 16, "magnetic_order": "none"}, "notes_on_the_results": {"notes": ["The static permittivity is too unsure to count as a result. It rests on a polar vibration so soft, at 92 cm⁻¹, that a small error in the forces would change it by more than a fifth. As calculated, the static permittivity would be 5.71 along b, and from 7.46 to 24.4 in the plane of a and c, with a mean of 12.5. The polar vibrations' mean frequency, weighted by what each adds and taken over inverse squares, is only roughly 119 cm⁻¹.", "The lowest optical vibration's kinetic energy is 87% H and 11% O, and the highest one's 94% H.", "The structure's symmetry forbids piezoelectricity.", "The remaining notes are on the crystal's structure and ground state.", "The crystal's relaxation began in space group P2_1/c with 32 atoms in the primitive cell, and ended within 0.03 Å of the higher symmetry of space group C2/c."]}, "run_times": {"this_property": ["r²SCAN DFPT Γ-point phonons, permittivity and Born charges with their ground state (16 atoms, 64 k-points, further k-points of its own for the field's response): 21 s on 16 vCPUs (Intel Xeon)."]}}